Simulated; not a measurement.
{"series": "Exchange of hydroxide, oxide or water for C₃H₄O₄, to give Si(IV) with n × malonate, at a net charge of −1", "what_changes": "the number of ligands, n", "about": "These values are gathered from the members' own records, and the series may have further members that aren't given here. A pair of members is compared in the methods that have both. The methods disagree on it if two put it in opposite orders, each by more than any stated margin, and it's otherwise too close to tell if one is within that margin. Signs are counted likewise. A percentage is null where the mean size is within the margin. Agreement between methods doesn't show that they're right.", "quantities": [{"quantity": "log₁₀ K of exchange, with 12 outer waters", "methods_and_checks": ["Single points in def2-TZVPD and SMD water, with any CCSD(T) in a local approximation (DLPNO) and near its basis limit, on B3LYP-D4's structures and vibrations of the lowest forms that a learned potential proposed, at 25 °C. Any CCSD(T) has ωB97M-V's outer waters. All methods share their arrangements, which scatter by about 6 kJ/mol a solute, so small differences between members may be chance. We found too few measured constants of this sort to check it. As a rough guide, this is the check of our binding constants. Against 553 binding constants that were measured, or follow from measured constants, ωB97M-V's values with 12 outer waters were 2.5 powers of ten off on average (50% of their mean size), with a mean error of +1.8."], "members": [{"member": "n = 1", "note": "[SiO(OH)₃]⁻ + C₃H₄O₄ ⇌ [Si(C₃H₂O₄)(OH)₃]⁻ + H₂O.", "ωB97M-V": 2.6, "PBE0-D3(BJ)": 0.9, "r²SCAN-D4": 0.8, "CCSD(T)": 2.5}, {"member": "n = 2", "note": "[Si(C₃H₂O₄)(OH)₃]⁻ + C₃H₄O₄ ⇌ [Si(C₃H₂O₄)₂(OH)(H₂O)]⁻ + H₂O.", "ωB97M-V": 2.9, "PBE0-D3(BJ)": 1.7, "r²SCAN-D4": 1.2, "CCSD(T)": 2.0}], "agreement": {"margin": 0.5, "all methods": {"on_each_member's_sign": {"agree": 2, "disagree": 0}, "on_each_pair's_order": {"agree": 0, "disagree": 0, "too_close_to_tell": 1}}, "PBE0-D3(BJ) against ωB97M-V": {"on_each_member's_sign": {"agree": 2, "disagree": 0}, "on_each_pair's_order": {"agree": 0, "disagree": 0, "too_close_to_tell": 1}, "mean_difference": -1.45, "mean_absolute_difference_as_percent_of_the_mean_size": 52.7, "mean_absolute_difference_in_changes_between_members_as_percent_of_their_mean_size": null}, "r²SCAN-D4 against ωB97M-V": {"on_each_member's_sign": {"agree": 2, "disagree": 0}, "on_each_pair's_order": {"agree": 0, "disagree": 0, "too_close_to_tell": 1}, "mean_difference": -1.75, "mean_absolute_difference_as_percent_of_the_mean_size": 63.6, "mean_absolute_difference_in_changes_between_members_as_percent_of_their_mean_size": null}, "CCSD(T) against ωB97M-V": {"on_each_member's_sign": {"agree": 2, "disagree": 0}, "on_each_pair's_order": {"agree": 0, "disagree": 0, "too_close_to_tell": 1}, "mean_difference": -0.5, "mean_absolute_difference_as_percent_of_the_mean_size": 18.2, "mean_absolute_difference_in_changes_between_members_as_percent_of_their_mean_size": null}}}, {"quantity": "log₁₀ K of exchange, with no outer waters", "methods_and_checks": ["Single points in def2-TZVPD and SMD water, with any CCSD(T) in a local approximation (DLPNO) and near its basis limit, on B3LYP-D4's structures and vibrations of the lowest forms that a learned potential proposed, at 25 °C. Each species' form was chosen by ωB97M-V, allowing for outer waters, and so needn't be its lowest without them, or in another method. We found too few measured constants of this sort to check it. As a rough guide, this is the check of our binding constants. Against 553 binding constants that were measured, or follow from measured constants, ωB97M-V's values with no outer waters were 9.3 powers of ten off on average (185% of their mean size), with a mean error of +9.3."], "members": [{"member": "n = 1", "note": "[SiO(OH)₃]⁻ + C₃H₄O₄ ⇌ [Si(C₃H₂O₄)(OH)₃]⁻ + H₂O.", "ωB97M-V": 6.1, "PBE0-D3(BJ)": 6.4, "r²SCAN-D4": 6.5, "LC-ωPBE-D3(BJ)": 6.7, "CCSD(T)": 5.9}, {"member": "n = 2", "note": "[Si(C₃H₂O₄)(OH)₃]⁻ + C₃H₄O₄ ⇌ [Si(C₃H₂O₄)₂(OH)(H₂O)]⁻ + H₂O.", "ωB97M-V": 0.2, "PBE0-D3(BJ)": -0.2, "r²SCAN-D4": 0.0, "LC-ωPBE-D3(BJ)": 0.8, "CCSD(T)": -0.7}], "agreement": {"margin": 0.5, "all methods": {"on_each_member's_sign": {"agree": 1, "disagree": 1}, "on_each_pair's_order": {"agree": 1, "disagree": 0}}, "PBE0-D3(BJ) against ωB97M-V": {"on_each_member's_sign": {"agree": 1, "disagree": 0, "too_close_to_tell": 1}, "on_each_pair's_order": {"agree": 1, "disagree": 0}, "mean_difference": -0.05, "mean_absolute_difference_as_percent_of_the_mean_size": 11.1, "mean_absolute_difference_in_changes_between_members_as_percent_of_their_mean_size": 11.9}, "r²SCAN-D4 against ωB97M-V": {"on_each_member's_sign": {"agree": 1, "disagree": 0, "too_close_to_tell": 1}, "on_each_pair's_order": {"agree": 1, "disagree": 0}, "mean_difference": 0.1, "mean_absolute_difference_as_percent_of_the_mean_size": 9.5, "mean_absolute_difference_in_changes_between_members_as_percent_of_their_mean_size": 10.2}, "LC-ωPBE-D3(BJ) against ωB97M-V": {"on_each_member's_sign": {"agree": 1, "disagree": 0, "too_close_to_tell": 1}, "on_each_pair's_order": {"agree": 1, "disagree": 0}, "mean_difference": 0.6, "mean_absolute_difference_as_percent_of_the_mean_size": 19.0, "mean_absolute_difference_in_changes_between_members_as_percent_of_their_mean_size": 0.0}, "CCSD(T) against ωB97M-V": {"on_each_member's_sign": {"agree": 1, "disagree": 0, "too_close_to_tell": 1}, "on_each_pair's_order": {"agree": 1, "disagree": 0}, "mean_difference": -0.55, "mean_absolute_difference_as_percent_of_the_mean_size": 17.5, "mean_absolute_difference_in_changes_between_members_as_percent_of_their_mean_size": 11.9}}}, {"quantity": "the product's shortest bond from the centre to that ligand, in Å", "methods_and_checks": ["B3LYP-D4 in C-PCM water, with no outer waters. Each species' form was chosen by ωB97M-V, allowing for outer waters, and so needn't be its lowest without them, or in another method."], "members": [{"member": "n = 1", "note": "In [Si(C₃H₂O₄)(OH)₃]⁻.", "B3LYP-D4": 1.731}, {"member": "n = 2", "note": "In [Si(C₃H₂O₄)₂(OH)(H₂O)]⁻.", "B3LYP-D4": 1.768}]}]}